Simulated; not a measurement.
{"formula": "TaMnSi2", "space_group": "Immm", "property": "electric field gradients and quadrupole couplings", "method": {"name": "r²SCAN", "program": "dft", "known_error": "In our tests on 74 crystals, none a known magnet or with a U, 83 quadrupole couplings lay typically 10% from the measured ones, but small ones can be far off, and in four salts with nearly degenerate d orbitals Fe's Mössbauer splittings were mostly 1.6 to 3 times too large."}, "notes": ["The gradients are for atoms at rest. Vzz is the tensor's principal value of largest size. A coupling is the size of eQVzz/h, for the isotope's tabulated quadrupole moment Q (Stone, IAEA, INDC(NDS)-0833, 2021). A site's number counts its element's sites in the structure's order.", "Spin–orbit coupling is left out, which can move the gradients at and beside Ta. In our tests it moved some heavy elements' by next to nothing, and Bi's in Bi₂Se₃ by over half.", "The gradients are those of the magnetic state, whose order, uneven filling of the orbitals or slight distortion can give a site a gradient or an asymmetry that the structure's symmetry forbids. Where it makes a site's atoms differ, the largest is given. An NQR line leaves out the hyperfine field of that order, which would split it.", "The remaining notes are on the crystal's structure and ground state.", "r²SCAN can give a metal moments that are too large, or that the real one lacks, and can choose the wrong order."], "caution": "Some of these results are doubtful; see the notes after them.", "structure": {"cell": {"a": 4.986, "b": 7.694, "c": 16.625}, "sites": [["Ta", "4i", 0, 0, 0.1424], ["Ta", "8l", 0, 0.2628, 0.4069], ["Mn", "4g", 0, 0.2492, 0], ["Mn", "8k", 0.25, 0.25, 0.25], ["Si", "4e", 0.2583, 0, 0], ["Si", "4f", 0.2575, 0.5, 0], ["Si", "4i", 0, 0, 0.3028], ["Si", "4j", 0.5, 0, 0.209], ["Si", "8l", 0, 0.3488, 0.1343]], "relaxed_in": "r²SCAN", "starting_structure": "a calculated one from the Open Quantum Materials Database"}, "values": {"sites": {"Ta1": {"Vzz_1e21_V_per_m2": -2.54, "asymmetry": 0.43, "isotope": "181Ta", "quadrupole_coupling_size_MHz": 195, "highest_NQR_line_MHz": 41.0}, "Ta2": {"Vzz_1e21_V_per_m2": 20.1, "asymmetry": 0.39, "isotope": "181Ta", "quadrupole_coupling_size_MHz": 1544, "highest_NQR_line_MHz": 326}, "Mn1": {"Vzz_1e21_V_per_m2": -4.54, "asymmetry": 0.13, "Vzz_axis": "along b", "isotope": "55Mn", "quadrupole_coupling_size_MHz": 36.2, "highest_NQR_line_MHz": 10.8}, "Mn2": {"Vzz_1e21_V_per_m2": -2.04, "asymmetry": 1.0, "isotope": "55Mn", "quadrupole_coupling_size_MHz": 16.3, "highest_NQR_line_MHz": 4.31}, "Si1": {"Vzz_1e21_V_per_m2": -3.26, "asymmetry": 0.76}, "Si2": {"Vzz_1e21_V_per_m2": -4.92, "asymmetry": 0.79}, "Si3": {"Vzz_1e21_V_per_m2": 5.35, "asymmetry": 0.61}, "Si4": {"Vzz_1e21_V_per_m2": -4.23, "asymmetry": 0.55}, "Si5": {"Vzz_1e21_V_per_m2": -2.96, "asymmetry": 0.91}}}, "ground_state": {"method": "r²SCAN", "program": "dft", "energy_above_hull_meV_per_atom": 20, "magnetic_order": "antiferromagnetic"}, "notes_on_the_results": {"notes": ["By Löwdin's projections, Mn1's d orbitals hold 6.20 electrons, and dxy + dx²−y² − (dxz + dyz)/2 − dz² is −0.23, with z along the axis of Vzz; Mn2's d orbitals hold 6.03 electrons, and dxy + dx²−y² − (dxz + dyz)/2 − dz² is +0.03, with z along the axis of Vzz. These counts move charge from anions to cations, so they compare only between sites with like neighbours, and to about 0.03 electron. A positive imbalance makes Vzz more positive, but uneven p orbitals, which aren't counted, often outweigh it.", "At Ta1, Ta2, Si1, Si2, Si3, Si4 and Si5, a coarser mesh of k-points may change the gradient by up to a quarter, or by 0.04 × 10²¹ V/m² where it is small.", "Where the asymmetry is near 1, Vzz's sign and axis say little."]}, "run_times": {"this_property": ["r²SCAN single point with electric field gradients, 2 runs (48 atoms, spin-polarised): 2.8 min (84 k-points) and 6.6 min (160 k-points) on 16 vCPUs (AMD EPYC).", "r²SCAN single point (48 atoms, 160 k-points, spin-polarised): 5.7 min on 16 vCPUs (AMD EPYC).", "Together these used 4.0 vCPU-hours."]}}